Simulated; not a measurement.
{"formula": "Sc12Ni6Zn", "space_group": "Im-3", "property": "a calculation that gave no result", "of": {"calculation": "magnetocrystalline anisotropy", "settings": {"functional": "r2SCAN", "self-consistent": false}}, "method": {"name": "magnetocrystalline anisotropy, for the crystal as relaxed in r²SCAN", "program": "dft"}, "caution": "The crystal's structure or ground state is in some doubt; see the notes after the results.", "structure": {"cell": {"a": 8.952}, "sites": [["Sc", "24g", 0, 0.1874, 0.295], ["Ni", "12e", 0.1301, 0, 0.5], ["Zn", "2a", 0, 0, 0]], "relaxed_in": "r²SCAN", "starting_structure": "a calculated one from the Alexandria database"}, "ground_state": {"method": "r²SCAN", "program": "dft", "energy_above_hull_meV_per_atom": 37, "magnetic_order": "ferromagnetic", "kind_of_order_is_decided_in_this_method": false}, "notes_on_the_results": {"notes": ["No orbital moments are given, since the spins' response to spin–orbit coupling could not be solved. By its cubic symmetry the crystal has no anisotropy of second order.", "The remaining notes are on the crystal's structure and ground state.", "The magnetic order is undecided, since the lowest states are too close to rank with confidence. DFT often gives a metal weak moments that the real one lacks, so this one's may not be real."]}, "run_times": {"this_calculation": ["r²SCAN single point with force-theorem magnetic anisotropy, stopped by an error (19 atoms, 5×5×5 k-mesh, spin-polarised): 57 s on 16 vCPUs (Intel Xeon)."]}}